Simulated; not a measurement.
{"formula": "Lu2Te4O11", "space_group": "C2/c", "property": "elastic stiffness", "method": {"name": "r²SCAN, from the stresses under strains of about 1% with the atoms relaxed, at 0 K", "program": "dft", "known_error": "In our tests of r²SCAN on semiconductors and insulators without moments, the bulk modulus was typically 6% from the measured one (167 crystals), and the shear modulus 4%, mostly too high (57)."}, "notes": ["The constants are the independent ones, in Voigt's notation, with x along a and y in the plane of a and b.", "The first three moduli are a polycrystal's, as Hill's means of Reuss's and Voigt's bounds, and they give the sound speeds and the Debye temperature. The hydrostatic bulk modulus is a single crystal's, in the limit of zero pressure. The minimum conductivity is Cahill's estimate of what vibrations alone would carry in the same solid fully disordered, at high temperature, and isn't the crystal's.", "An elastically stable crystal can still have unstable vibrations.", "The values leave out spin–orbit coupling.", "The remaining notes are on the crystal's structure and ground state.", "The gap in r²SCAN is typically 20 to 30% too narrow, by our tests."], "values": {"bulk_modulus_GPa": 66.0, "shear_modulus_GPa": 43.7, "young_modulus_GPa": 107, "poisson_ratio": 0.23, "elastically_stable": true, "elastic_constants_GPa": {"C11": 168, "C12": 37.1, "C13": 47.9, "C22": 141, "C23": 46.2, "C33": 82.6, "C44": 43.7, "C55": 54.1, "C66": 54.3, "C15": -18.6, "C25": -10.0, "C35": -25.9, "C46": -15.5}, "density_g_per_cm3": 7.16, "hydrostatic_bulk_modulus_GPa": 59.2, "bulk_modulus_bounds_GPa": [59.2, 72.8], "shear_modulus_bounds_GPa": [39.5, 47.8], "universal_anisotropy_index": 1.3, "bulk_over_shear_modulus": 1.51, "young_moduli_along_x_y_z_GPa": [139, 114, 52.5], "linear_compressibilities_along_x_y_z_per_TPa": [2.92, 3.29, 10.7], "longitudinal_sound_speed_km_per_s": 4.16, "transverse_sound_speed_km_per_s": 2.47, "mean_sound_speed_km_per_s": 2.73, "debye_temperature_K": 337, "minimum_lattice_thermal_conductivity_W_per_m_K": 0.87}, "structure": {"cell": {"a": 12.286, "b": 5.072, "c": 16.015, "beta": 105.7}, "sites": [["Lu", "8f", 0.119, 0.2495, 0.0362], ["Te", "8f", 0.1219, 0.219, 0.6974], ["Te", "8f", 0.1275, 0.219, 0.375], ["O", "4e", 0, 0.6515, 0.25], ["O", "8f", 0.0237, 0.0765, 0.5938], ["O", "8f", 0.0698, 0.3953, 0.4563], ["O", "8f", 0.1467, 0.4417, 0.1653], ["O", "8f", 0.2077, 0.0478, 0.9477], ["O", "8f", 0.2462, 0.0619, 0.6256]], "relaxed_in": "r²SCAN", "starting_structure": "a measured one from the Crystallography Open Database"}, "ground_state": {"method": "r²SCAN", "program": "dft", "energy_above_hull_meV_per_atom": 0, "magnetic_order": "none"}, "run_times": {"this_property": ["r²SCAN relaxation in a fixed cell for the elastic constants, 6 runs (34 atoms, 48 k-points): from 37 s (8 steps) to 74 s (7 steps) on 16 vCPUs (AMD EPYC), summing to 5.7 min.", "r²SCAN relaxation in a fixed cell for the elastic constants, 2 runs (34 atoms, 48 k-points, 8 steps): 3.0 to 5.8 min each on 4 vCPUs (Intel Xeon).", "r²SCAN relaxation in a fixed cell for the elastic constants (34 atoms, 48 k-points, 7 steps): 5 s on one H100 GPU.", "Together these used 2.1 vCPU-hours and 5 s of an H100."]}}